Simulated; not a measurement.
{"formula": "CrCo2Ru", "space_group": "P4/mmm", "property": "orbital make-up of the electronic states", "method": {"name": "r²SCAN, with Löwdin's projections of the states", "program": "our DFT code", "known_error": "In our tests on 61 crystals, our DFT code and VASP agreed within 0.05 eV on a centre and 1 point on a share nine times in ten, but another choice of orbitals often changes a share by 10 to 60% of itself, and typically moves a centre by 0.1 eV, or by 0.3 for an early metal's d and 0.7 for a metal's p."}, "notes": ["Our DFT code projects the states on free atoms' orbitals, made orthogonal by Löwdin's method, and our own script averages over energy, so counts and shares are approximate.", "A shell's centre is the mean energy of the middle 80% of its filled states, over all its element's atoms, and its marks are the means around their 10% and 90% points. Its count includes its share of the bonds, so a formally empty shell has one too.", "Energies are from the Fermi level, and states are counted down to −12 eV, or −17 for Cr 3d. A shell may have gaps between its marks, so its centre is a mean and needn't be a level. Weight in a distant band can pull a mark far out, and the centre too.", "Densities of states are of both spins, and are converged to about 5%, except beside narrow peaks and in dips. Those at the Fermi level are averaged over about 0.1 eV, so beside a steep edge they take in its tail.", "The rest of the states lies in shells that aren't named, such as most elements' outer s, or in no orbital, as between the atoms. Most metals' empty p shells aren't projected on, so their neighbours' counts and shares take in part of that weight.", "The remaining notes are on the crystal's structure and ground state.", "r²SCAN puts the magnetic metals Cr, Fe and Co too low in energy beside many of their compounds, so one that has been made can seem unstable, most of all where that element is among its competing phases.", "r²SCAN can give a metal moments that are too large, or that the real one lacks, and can choose the wrong order."], "caution": "The crystal's structure or ground state is in some doubt; see the notes after the results.", "structure": {"cell": {"a": 3.603, "c": 3.763}, "sites": [["Cr", "1a", 0, 0, 0], ["Co", "2e", 0, 0.5, 0.5], ["Ru", "1c", 0.5, 0.5, 0]], "relaxed_in": "r²SCAN", "starting_structure": "a calculated one from the Alexandria database"}, "values": {"filled_shells": {"Cr 3d": {"electrons_per_atom": 5.0, "centre_eV": -2.51, "lower_mark_eV": -4.8, "upper_mark_eV": -0.6}, "Co 3d": {"electrons_per_atom": 7.7, "centre_eV": -2.64, "lower_mark_eV": -4.6, "upper_mark_eV": -0.7}, "Ru 4d": {"electrons_per_atom": 7.4, "centre_eV": -3.15, "lower_mark_eV": -5.2, "upper_mark_eV": -1.0}}, "states_at_the_fermi_level_per_eV_per_atom": 0.7, "mean_states_per_eV_per_atom_in_ranges_from_the_fermi_level": {"−1.5 to 0 eV": 1.22, "−0.3 to 0 eV": 0.83, "0 to 0.3 eV": 0.51, "0 to 1.5 eV": 1.0}, "shares_at_the_fermi_level_percent": {"Co 3d": 54, "Cr 3d": 20, "Ru 4d": 17, "the rest": 8}, "states_at_the_fermi_level_per_eV_per_atom_of_its_element": {"Cr 3d": 0.56, "Co 3d": 0.77, "Ru 4d": 0.48}}, "ground_state": {"method": "r²SCAN", "program": "our DFT code", "energy_above_hull_meV_per_atom": 97, "magnetic_order": "ferrimagnetic"}, "notes_on_the_results": {"notes": ["Within 1.5 eV of the Fermi level the density of states, per eV and atom and averaged over about 0.1 eV, is highest (1.66) at +1.35 eV. Within 1.5 eV of the Fermi level it is lowest (0.42) at +0.25 eV.", "The remaining notes are on the crystal's structure and ground state.", "The ground state leaves out spin–orbit coupling, which is strong on Ru, and can change or remove the moments, and with them the order and any gap."]}, "run_times": {"this_property": ["Our DFT code, r²SCAN single point with density of states (4 atoms, 10×10×10 k-mesh, 18×18×18 k-mesh for the density of states, spin-polarised): 69 s on 4 vCPUs (AMD EPYC)."]}}